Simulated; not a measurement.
{"formula": "LaInGeS4", "space_group": "P2_1", "property": "point defect", "of": {"defect": "Sn on In's site"}, "method": {"name": "HSE06 supercell at one k-point, with the atoms held where r²SCAN+rVV10 left them after a search in PBEsol, and corrected for its size", "program": "VASP 6.6.1, with our DFT code for the band gap and the permittivities, and pydefect 0.10.1 for the correction"}, "notes": ["Charges from +1 to −1 were calculated, in a supercell of 56 atoms whose images lie 11.3 Å apart. There, at one mean-value k-point, away from Γ, VASP relaxed eleven defect structures with PBEsol, and then, with r²SCAN+rVV10, the best at each charge that the defect held. A relaxation stops, often at its first step in the second functional, once it is predicted to gain under 4 meV more in the first or 8 meV in the second, and that gain is counted. One that runs out of steps may have up to 50 meV left. The size correction (after Kumagai and Oba) uses a static permittivity of 15.1 to 19.4 by axis.", "Only the nearest neighbours are listed, so longer bonds may be left out.", "The remaining notes are on the crystal's structure and ground state.", "The gap in r²SCAN+rVV10 is typically 20 to 30% too narrow, by our tests."], "caution": "Some of these results are doubtful; see the notes after them.", "values": {"host_band_gap_eV": 2.17, "stable_charges": [1, -1], "transition_levels": [{"charges": "+1/-1", "above_valence_band_eV": 1.44, "below_conduction_band_eV": 0.73}]}, "structure": {"cell": {"a": 6.658, "b": 6.712, "c": 8.517, "beta": 107.42}, "sites": [["La", "2a", 0.2355, 0, 0.0554], ["In", "2a", 0.2801, 0.0933, 0.5676], ["Ge", "2a", 0.2111, 0.5316, 0.8064], ["S", "2a", 0.0244, 0.2744, 0.2364], ["S", "2a", 0.0147, 0.2599, 0.7778], ["S", "2a", 0.4046, 0.5675, 0.0688], ["S", "2a", 0.4103, 0.5181, 0.6423]], "relaxed_in": "r²SCAN+rVV10", "starting_structure": "a calculated one from the Open Quantum Materials Database"}, "ground_state": {"method": "r²SCAN+rVV10", "program": "our DFT code", "energy_above_hull_meV_per_atom": 126, "magnetic_order": "none"}, "notes_on_the_results": {"notes": ["VASP then ran HSE06 on four of the defect's structures and on the perfect cell, with the atoms held. Those are the states that were stable in r²SCAN or might become so, and the hybrid hasn't tested any other charge. The valence-band top is the perfect cell's highest level, moved by r²SCAN's step from its k-point to the true top, and the gap of 2.2 eV is HSE06's by our DFT code.", "As the Fermi level rises through the gap, the defect's charge goes from +1 to −1. (+1/−1) lies 1.44 eV above the valence-band top and 0.73 eV below the conduction-band bottom. It takes more than one electron at once (negative U), and there the charge 0 lies 0.37 eV higher.", "Counting from the valence-band top, the study from r²SCAN+rVV10's energies, in the same gap, has (+1/−1) at 1.33 eV.", "At a charge of +1, it has 5 S at 2.68 to 3.23 Å, where In had 5 S at 2.99 to 3.18 Å, and lies 0.3 Å off the site. At a charge of −1, it has 4 S at 2.47 to 3.34 Å, where In had 5 S at 2.99 to 3.18 Å (of which 1 S is now 3.36 Å away), and 2 S atoms have moved 0.7 Å off their sites.", "Much of the conduction-band bottom lies on La, whose 4f levels r²SCAN+rVV10 misplaces, so the defect's levels are less sure than usual.", "The remaining notes are on the crystal's structure and ground state.", "The crystal's relaxation moved far from the starting structure."], "on_the_method": {"known_error": "Twenty donors' levels were 0.13 eV from measured ones on average, but the eight deeper than 0.1 eV were 0.3 off and the worst 1.2."}}, "run_times": {"this_property": ["Our DFT code, r²SCAN single point (14 atoms, 24 k-points): 12 s on 4 vCPUs (AMD EPYC).", "Our DFT code, r²SCAN single point (14 atoms, 120 k-points): 12 s on 16 vCPUs (AMD EPYC).", "Our DFT code, r²SCAN single point with band energies, 2 runs (14 atoms, 24 k-points): 17 s (bands at 74 k-points) and 19 s (bands at 85 k-points) on 16 vCPUs (AMD EPYC).", "Our DFT code, r²SCAN single point with band energies (14 atoms, 60 k-points, bands at 4 k-points): 20 s on 4 vCPUs (AMD EPYC).", "Our DFT code, HSE06 single point with band energies (14 atoms, 24 k-points, bands at 4 k-points): 2.7 min on 16 vCPUs (AMD EPYC).", "Our DFT code, r²SCAN DFPT Γ-point phonons, permittivity and Born charges with their ground state (14 atoms, 48 k-points, further k-points of its own for the field's response): 83 s on 16 vCPUs (AMD EPYC).", "pydefect, finite-size charge corrections, 19 runs: 1 to 6 s each on 4 vCPUs, summing to 45 s.", "Its runs, timed or not, include those on the perfect crystal, and the semilocal search for the defect's structures."]}}